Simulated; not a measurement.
{"formula": "Cu3PSe4", "space_group": "P-43m", "property": "relaxed structure and formation energy", "method": {"name": "r²SCAN", "program": "dft", "known_error": "On compounds other than oxides and halides in our tests, it missed measured formation enthalpies by 0.06 eV per atom and volumes by 1.6% on average. Its competing phases and elements may have used one too. Put on one zero, their energies agreed within 0.13 meV per atom in nine of ten, but about one magnetic run in fifty ended in another state."}, "notes": ["A learned potential took the relaxation's first steps, and DFT finished it. No distortion of lower symmetry was looked for, except any that an order of spins or orbitals brings, so the crystal may be unstable against one.", "The hull is built from a list of measured and predicted phases of these elements, in the same method. Most of those were relaxed by a learned potential and then loosely by DFT, which in a few left the potential's cell as it was.", "In our tests the cohesive energies of 22 transition metals missed by 0.4 eV per atom on average, and a compound carries its elements' errors in proportion.", "The states at the Fermi level are averaged over about 0.1 eV.", "The formation energy is relative to fcc Cu, black P (measured enthalpies usually start from red P or else from white P, which lies higher) and trigonal Se.", "r²SCAN puts Cu's and Ag's filled d levels too high, so such a compound's gap is typically 0.6 to 1.1 eV too narrow, and can close."], "structure": {"cell": {"a": 5.474}, "sites": [["Cu", "3c", 0, 0.5, 0.5], ["P", "1a", 0, 0, 0], ["Se", "4e", 0.2454, 0.2454, 0.2454]], "relaxed_in": "r²SCAN", "before_relaxation": {"source": "a calculated one from the Open Quantum Materials Database", "space_group": "P-43m", "cell": {"a": 5.515}, "sites": [["Cu", "3c", 0, 0.5, 0.5], ["P", "1a", 0, 0, 0], ["Se", "4e", 0.2467, 0.2467, 0.2467]]}}, "values": {"formation_energy_eV_per_atom": -0.171, "energy_above_hull_meV_per_atom": 35, "cohesive_energy_eV_per_atom": 3.32, "band_gap_eV": 0.0, "states_at_fermi_level_per_eV_per_atom": 0.25, "unenhanced_sommerfeld_coefficient_mJ_per_K2_per_mol_of_atoms": 0.6, "density_g_per_cm3": 5.44, "volume_Å3_per_atom": 20.51, "magnetic_order": "none", "dimensions_of_bonding": 3, "is_polar": false, "nearest_neighbours_Å": {"P–Se": 2.33, "Cu–Se": 2.39}, "neighbours": {"Cu": "4 Se at 2.39 Å [CuSe₄ tetrahedron]", "P": "4 Se at 2.33 Å", "Se": "1 P at 2.33 Å and 3 Cu at 2.39 Å"}, "shortest_distances_of_other_pairs_Å": {"Cu–Cu": 3.87}, "lowest_mixture_of_other_formulas": [{"formula": "Cu2PSe4", "space_group": "I-42m", "share_of_atoms": 0.438, "formation_energy_eV_per_atom": -0.176, "structure_is_from": "OQMD"}, {"formula": "CuSe", "space_group": "P-3m1", "share_of_atoms": 0.333, "formation_energy_eV_per_atom": -0.203, "structure_is_from": "our own calculations"}, {"formula": "Cu4P3Se4", "space_group": "P-1", "share_of_atoms": 0.229, "formation_energy_eV_per_atom": -0.189, "structure_is_from": "OQMD"}], "energy_above_that_mixture_meV_per_atom": 17}, "measured": ["Measured on Cu3PSe4 (Pmn21): band gap 1.4 eV (powder, 295 K, diffuse reflectance).", "Measured on Cu3PSe4 (Pmn21): band gap 1.35 eV (optical band gap).", "Measured on Cu3PSe4 (Pmn21): optical gap 1.4 eV (at room temperature, by diffuse reflectance, on a powder).", "Measured on Cu3PSe4 (Pmn21): volume 20.39 Å³/atom (diffraction).", "Measured on Cu3PSe4 (Pmn21): volume 20.45 Å³/atom (diffraction)."], "notes_on_the_results": {"notes": ["The crystal lies 35 meV per atom above another structure of this formula, a measured one (COD 1531879) in space group Pmn2_1. That structure has a formation energy of −0.206 eV per atom and 20.4 Å³ per atom, and is listed with 16 atoms in its primitive cell. On its own mesh of k-points, that structure's gap is 0.3 eV in r²SCAN (a full calculation, which looks between those k-points, may find it up to 1 eV narrower, or closed).", "No lower state came from starting with parallel spins.", "It has no gap, as the valence and conduction bands overlap, by at least 0.47 eV."]}, "run_times": {"relaxation_and_ground_state": ["r²SCAN single point, 5 runs (8 atoms): from 9 s (256 k-points, light settings) to 15 s (9×9×9 k-mesh) on 4 vCPUs (AMD EPYC), summing to 54 s.", "r²SCAN relaxation (8 atoms, 256 k-points, 4 steps): 14 s on 4 vCPUs (AMD EPYC).", "r²SCAN single point with band energies, 3 runs (8 atoms, 7×7×7 k-mesh): from 12 s (bands at 7 k-points) to 19 s (bands at 68 k-points) on 4 vCPUs (AMD EPYC), summing to 44 s.", "r²SCAN single point with band energies (8 atoms, 7×7×7 k-mesh, bands at 178 k-points): 19 s on 16 vCPUs (AMD EPYC).", "Together these used 13 vCPU-minutes."]}}